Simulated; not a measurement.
{"formula": "Er5Pd2In4", "space_group": "Pbam", "property": "plasma frequency and Fermi velocity", "method": {"name": "r²SCAN", "program": "Our DFT code and BoltzTraP2 26.3.1", "known_error": "In our tests on 28 metals, its plasma frequencies missed the measured ones by 13% in the median and were mostly too high, most of all in the magnets Fe and FeSn, at 1.7 and 2.6 times the measured."}, "notes": ["BoltzTraP2 interpolated the bands from 528 irreducible k-points. The sums over the Fermi surface are at 300 K, without spin–orbit coupling. The plasma frequency is Drude's, unscreened. All electrons are taken to have one mean free path λ, which isn't calculated. Correlations that make electrons heavier are left out.", "The remaining notes are on the crystal's structure and ground state.", "Er is calculated as trivalent, with its 4f electrons held in the core, so their moment and levels are left out. Its PAW file is pslibrary's, regenerated with an added f projector that was set by agreement with VASP."], "values": {"plasma_frequency_eV": 2.94, "rms_fermi_velocity_1e5_m_per_s": 3.69, "resistivity_times_mean_free_path_1e-16_ohm_m2": 23.5, "lowest_plasma_frequency_eV": 1.85, "highest_plasma_frequency_eV": 4.13, "resistivity_times_mean_free_path_along_best_axis_1e-16_ohm_m2": 13.9, "resistivity_times_mean_free_path_along_worst_axis_1e-16_ohm_m2": 46.1}, "structure": {"cell": {"a": 7.961, "b": 18.033, "c": 3.604}, "sites": [["Er", "2a", 0, 0, 0], ["Er", "4g", 0.1178, 0.4167, 0], ["Er", "4g", 0.2453, 0.2197, 0], ["Pd", "4h", 0.0295, 0.3045, 0.5], ["In", "4h", 0.0759, 0.8504, 0.5], ["In", "4h", 0.2089, 0.5681, 0.5]], "relaxed_in": "r²SCAN", "starting_structure": "a calculated one from the Materials Project"}, "ground_state": {"method": "r²SCAN", "program": "our DFT code", "energy_above_hull_meV_per_atom": 0, "magnetic_order_without_4f_moments": "none"}, "notes_on_the_results": {"notes": ["The plasma frequency is 4.13 eV along c, 2.34 along a and 1.85 along b, with a root mean square of 2.94. On their own k-mesh, these sums have 0.57 states per eV and atom at the Fermi level.", "The resistivity times λ is 13.9 × 10⁻¹⁶ Ω m² along c, 29.4 along a and 46.1 along b, with a harmonic mean of 23.5."]}, "run_times": {"this_property": ["Our DFT code, r²SCAN single point with band energies, 7 runs (22 atoms, 96 k-points): from 22 s (bands at 40 k-points) to 84 s (bands at 320 k-points) on 16 vCPUs (AMD EPYC), summing to 6.9 min.", "BoltzTraP2, band interpolation and Boltzmann transport, 4 runs (22 atoms, 14 bands): from 3 s (40 irreducible k-points) to 5 s (212 irreducible k-points) on 4 vCPUs (AMD EPYC), summing to 15 s.", "Together these used 1.9 vCPU-hours."]}}